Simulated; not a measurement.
{"formula": "Zr2Co", "space_group": "I4/mcm", "property": "optical response and colour of a metal", "method": {"name": "r²SCAN", "program": "dft", "known_error": "In our tests on 21 metals, its reflectance near 633 nm missed the measured one by 4 percentage points in the median, but by 19 to 28 in copper, TiN and AuAl₂, and in an earlier test by 38 in VN."}, "notes": ["The spectrum is that of independent particles, without local fields or spin–orbit coupling. The free electrons' damping isn't calculated, but taken as 0.1 eV. The transitions between bands are smeared by 0.1 eV, and their lifetimes, which would smooth peaks and dips, are left out.", "A reflectance is a flat surface's at normal incidence, and the colour is that of its mirror reflection in daylight. They and ε are means over polarisations. The film is free-standing and has that mean ε, and the sunlight is AM1.5G. The sphere is far smaller than the wavelength, and a value for a range is a mean over photon energy.", "These are the figures of the magnetic order that is given, and can change much with that order. The plasma energy and colour can be far off if the moments are false. Its magnetic order, with its orbitals, has less symmetry than the structure, and so adds to any difference between polarisations. Domains, or warmth, would average that part out.", "The lowest plasmon is taken as the first energy at which ε₁ rises through zero with an ε₂ under 2, or under 5 if that zero is sharp. The strongest peak of energy loss can lie far higher. Over 8 eV ε₁ often grazes zero, so the plasmon can be many eV wide, and another zero could have counted. Its energy hasn't been tested against measurement.", "The remaining notes are on the crystal's structure and ground state.", "r²SCAN puts the magnetic metals Cr, Fe and Co too low in energy beside many of their compounds, so one that has been made can seem unstable, most of all where that element is among its competing phases.", "r²SCAN can give a metal moments that are too large, or that the real one lacks, and can choose the wrong order."], "caution": "The crystal's structure or ground state is in some doubt; see the notes after the results.", "structure": {"cell": {"a": 6.318, "c": 5.598}, "sites": [["Zr", "8h", 0.1752, 0.6752, 0], ["Co", "4a", 0, 0, 0.25]], "relaxed_in": "r²SCAN", "starting_structure": "a measured one from the Crystallography Open Database"}, "values": {"unscreened_plasma_energy_of_free_electrons_eV": 2.65, "least_unscreened_plasma_energy_over_polarisations_eV": 2.47, "polarisation_of_plasmon_and_onset": "across c", "lowest_plasmon_eV": 17.1, "interband_onset_eV": null, "reflectance_percent": {"450 nm": 55, "550 nm": 61, "633 nm": 61, "650 nm": 61}, "permittivity_at_633_nm": {"ε1": -3.9, "ε2": 26}, "interband_ε2": {"0.5 eV": 85, "0.75 eV": 66, "1 eV": 54, "1.25 eV": 41, "1.5 eV": 33, "2 eV": 26, "3 eV": 15, "5 eV": 9.0}, "plasmonic_quality_−ε1/ε2_at_633_nm": 0.15, "colour_CIELAB": {"L*": 82, "a*": -2, "b*": 5, "C*": 5}, "sunlight_absorbed_by_an_opaque_piece_percent": 37, "daylight_through_a_10_nm_film_percent": 18, "width_of_hyperbolic_range_eV": 0.0, "absorption_of_a_small_sphere_in_water_um2_per_um3": {"400 to 700 nm": 14, "700 to 1350 nm": 3.8}, "mean_interband_ε2_from_800_to_2500_nm": 54}, "ground_state": {"method": "r²SCAN", "program": "dft", "energy_above_hull_meV_per_atom": 46, "magnetic_order": "antiferromagnetic"}, "notes_on_the_results": {"notes": ["The plasmon is given for light polarised across c, where the crystal conducts best. With the transitions between bands, the lowest plasmon lies at 17.10 eV, where that polarisation's ε₁ rises through zero and ε₂, with the free electrons' part, is 0.45.", "For light polarised across c, the ε₂ of the transitions between bands is already over 1 at 0.3 eV, the lowest energy that is looked at, so no onset is given. A clear window, in which it stays under 1 just above the plasmon, is looked for only where the plasmon lies under 5 eV.", "At 633 nm, depending on the polarisation, it reflects 59% across c and 64% along c, a contrast of 5 points.", "The absorption of a small sphere of it in water has no strong, clear peak between 0.5 and 5 eV, but rises to 58 μm² per μm³ by 5 eV. The sphere's plasmon needs ε₁ near −3.5 and a small ε₂.", "From 0.48 eV to 1.29 eV, ε₁ is negative for one polarisation and positive for another, and that is the widest of several such stretches. But to count as hyperbolic it has to be larger in size than ε₂ in both, and no such range is 0.05 eV wide. Within that stretch it comes nearest at 1.06 eV, where ε is −11 + 51i across c and 13 + 51i along c.", "The remaining notes are on the crystal's structure and ground state.", "Learned potentials relaxed some other structures of this formula and put them higher, and DFT didn't calculate them, so one may still be lower.", "In its magnetic order, a distortion strains the crystal by up to 0.2%, which is averaged out in the structure that is given."]}, "run_times": {"this_property": ["r²SCAN single point with independent-particle optics (12 atoms, 384 k-points, 126 empty bands, spin-polarised): 25 min on 16 vCPUs (AMD EPYC)."]}}